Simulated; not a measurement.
{"property": "capture of carriers at a defect's level", "host": "germanium", "formula": "Ge", "space_group": "Fd-3m", "defect": "Au on a site of Ge", "symbol": "Au_Ge", "level": "(-1/-2)", "series": ["Capture at the levels of Au_Ge in germanium", "Capture at the (-1/-2) level of Au_Ge in germanium, alone and with a neighbouring defect", "Capture at the (-1/-2) level of defects on a site of Ge in germanium", "Capture at the (-1/-2) level of Au on a group-IV site, in several hosts"], "method": "Every value is calculated by DFT, and not measured, in our plane-wave PAW DFT code. Each is under its method's name: the screened hybrid HSE06; DD-r²SCAN, which is r²SCAN with a share of 1/ε∞ = 0.065 of unscreened exact exchange; the middle-range hybrid HISS; or plain r²SCAN, whose gap is too narrow. The cell has 216 sites, on the measured lattice (at 298 K, doi:10.1107/S0021889875010965), with a shifted 2×2×2 k-mesh and smooth cutoffs centred on 360 eV (HSE06 and HISS) and 420 eV (DD-r²SCAN and r²SCAN). The defect's runs and the band edges take large frozen cores for Ge. Each charge's start came from a search of many sites, shapes and spins in r²SCAN and HSE06. HSE06 relaxed those starts. To find two states that a downhill path joins, one charge's structure is then given the other charge and relaxed. Each method relaxed both states at those spins, and followed each along the line through the minima, with closed shells kept unpolarised. Lower electronic states were searched for at both minima's structures, and not at the other points. The points take a looser SCF tolerance than the default, which moved a test's energy by under 0.2 meV. Where the carrier leaves its orbital on the defect, the difference of the two curves is extended as a straight line. Levels have Kumagai and Oba's correction (Phys. Rev. B 89, 195205), and count from that method's own band edges. Cross-sections follow Alkauskas, Yan and Van de Walle (Phys. Rev. B 90, 075202), on each method's anharmonic curves. All take HSE06's electron–phonon coupling with the bands within 26 meV of the edge, uncorrected for the cell's charge, and a point charge's Sommerfeld factor at HSE06's harmonic mean mass. That analysis is by our own code. There is no spin–orbit coupling, dispersion term, vibrational entropy or narrowing of the gap by vibrations.", "lab_check": {"result": "This kind missed most of the marks that were set before it was compared with measurements. Only its levels passed. The figures are HSE06's, mostly for Si, Ge and GaN, and no gate oxide or silicon nitride was checked.", "levels": "Passed in HSE06 and DD-r²SCAN, and missed in the other two. 55 of 57 were found, and missed by 0.13 eV on average (10% of the gap), and by up to 0.67. DD-r²SCAN's missed by 0.13, HISS's by 0.18 and r²SCAN's by 0.28. Differences within a host missed by 0.14 eV, which is 90% of their mean size, though those over 0.2 eV had the right sign in 93% of pairs. The only three in oxides (Ga₂O₃ and ZnO) were all about 0.4 eV too shallow (34 to 71% of their depth). HSE06's gaps of GaN and AlN are 8% too narrow, and the other hybrids' 5 to 16% too wide. Oxides' gaps may be further off.", "relaxation_energies": "Missed. 20 were too large by 0.17 eV on average (53% of the measured mean), as an offset and not a factor, and the other hybrids' were larger still. In GaN about 0.07 eV of that comes from how the measured ones are defined. Changes within a host were good to 28%, and those over 0.1 eV had the right sign in 96% of pairs. Ten phonon energies were 37% too low, largely as they leave out the ions beyond the cell.", "light": "Missed. All 16 energies were too low, by 0.45 eV on average (17%; DD-r²SCAN's missed by 12% and HISS's by 11%) and by up to 1.3 in ZnO, though changes over 0.2 eV within a host all had the right sign. Ten widths in GaN were within 11% on average, but their order was unreliable.", "cross_sections": "Missed badly. 30 of 44 got a value. The 16 that release under three times their relaxation energy were off by a median factor of 10, and by up to 10⁵. The other 14 were off by a median factor of about 6,000, and by up to 10¹⁰ or more, nearly all too low, as were all 7 at attractive centres.", "barriers": "Missed. The cross-sections' own had a value for only 11, which missed by 0.02 eV on average, or as much as their size. Of the 16 classical barriers on the curves, 8 were under 0.1 eV, and the rest were 0.12 to 2.3 eV. So a high barrier or a small cross-section here doesn't show that the real capture is slow."}, "known_error": "A random sample, of 69 levels of 25 defects, was repeated in HSE06 in a cell about twice as large, at one k-point. In gaps over 2 eV the levels moved by 0.3% of the gap on average, the relaxation energies by 1.5% of their mean and the barriers by 5% of theirs. In narrower gaps those were 1.3%, 7% and 27%, the last mostly in a few cases. Cross-sections typically moved under twofold, but at worst by over 10⁵ (in Ge). By the later, fuller set of those repeats, about one in nine distances between the minima, and one in seven Huang–Rhys factors, moved by 10% or more. Searching 26 crossings in all coordinates changed their barriers by about 20% of their mean, and lowered 5 by over 0.1 eV. In a small cell, VASP's HSE06 repeated 172 sums of the two relaxation energies to 0.3% of their mean in the wider gaps, and to 0.5% in the narrower. In one more it ended in another electronic state, and was 55% higher. A barrier that rests on an extended curve is rough. Searching 47 defects again, with three times the random moves, found a state that was over 0.1 eV lower at 5 of their 154 stable charges (3%), all in oxides.", "definitions": "Q is the mass-weighted distance along the straight line from the higher charge's minimum (x = 0) to the lower's (x = 1). A charge's relaxation energy is its energy at the other's structure above its own minimum. Its phonon energy is from the cell's curvature along Q about that minimum, and its Huang–Rhys factor counts the phonons in its relaxation. A barrier on the curves is the least classical energy at which the two states meet, with the carrier at its band's edge. Tunnelling or a crossing off the line can make a real activation energy far lower, and a repulsive centre's field adds to it. Marcus's is (released − λ)²/4λ, for the mean relaxation energy λ, where the two are within twofold. A capture is inverted if it releases more than the final charge's relaxation energy. Light's energies are vertical ones, between the level and that band's edge. They're given where they lie in the gap and both charges keep the carrier on the defect, and don't show that it glows. A width is at half height, for a Gaussian. It takes one vibration along the line for all those in the cell, and so is narrower than they would give wherever soft and stiff ones both take part. A cross-section is for direct capture by many phonons alone, into one final structure, and is the coefficient over √(3kT/m), with the density-of-states mass. It leaves out capture through excited or hydrogen-like states, other vibrations, Auger capture and light, so a real one can be far larger. The carrier is taken to be in its band, though many oxides trap holes by themselves. A host's atom between the sites, with an empty site beside it, has sometimes just swung aside by about 1 Å, with its bonds whole. A small v is a vacancy.", "notes_with_values_in_HSE06_unless_they_name_another_method": ["Some of these results are doubtful; see the notes after them."], "band_gap_eV": {"HSE06": 0.79, "DD-r²SCAN": 0.7, "HISS": 1.06, "r²SCAN": 0.45}, "level_above_valence_band_eV": {"HSE06": 0.64, "DD-r²SCAN": 0.6, "HISS": 0.76, "r²SCAN": 0.5}, "distance_between_the_minima_u½Å": {"HSE06": 2.43, "DD-r²SCAN": 2.22, "HISS": 2.38, "r²SCAN": 2.12}, "longest_move_of_an_atom_Å": {"HSE06": 0.09, "DD-r²SCAN": 0.08, "HISS": 0.09, "r²SCAN": 0.07}, "states": [{"charge": -1, "net_spin_μB": 0, "structure_in_HSE06": "One Au lies on a 4-fold site of Ge, with 4 Ge at 2.45 Å.", "relaxation_energy_eV": {"HSE06": 0.09, "DD-r²SCAN": 0.07, "HISS": 0.1, "r²SCAN": 0.05}, "phonon_energy_meV": {"HSE06": 11, "DD-r²SCAN": 11, "HISS": 13, "r²SCAN": 11}, "Huang_Rhys_factor": {"HSE06": 7.5, "DD-r²SCAN": 6.2, "HISS": 8.1, "r²SCAN": 5.2}}, {"charge": -2, "net_spin_μB": 1, "structure_in_HSE06": "One Au lies on a 4-fold site of Ge, with 4 Ge at 2.43 Å.", "relaxation_energy_eV": {"HSE06": 0.09, "DD-r²SCAN": 0.08, "HISS": 0.1, "r²SCAN": 0.06}, "phonon_energy_meV": {"HSE06": 11, "DD-r²SCAN": 11, "HISS": 12, "r²SCAN": 10}, "Huang_Rhys_factor": {"HSE06": 8.0, "DD-r²SCAN": 6.8, "HISS": 8.3, "r²SCAN": 6.3}}], "electron_capture": {"reaction": "Au_Ge(-1) + e⁻ → Au_Ge(-2)", "centre": "repulsive", "energy_released_eV": {"HSE06": 0.15, "DD-r²SCAN": 0.11, "HISS": 0.31, "r²SCAN": -0.05}, "barrier_on_the_curves_eV": {"HSE06": 0.01, "DD-r²SCAN": 0.0, "HISS": 0.12, "r²SCAN": 0.05}, "Marcus's_barrier_eV": {"HSE06": 0.01, "DD-r²SCAN": 0.0, "HISS": 0.1, "r²SCAN": 0.05}, "emitted_light_eV": {"HSE06": 0.06, "HISS": 0.21}, "its_width_at_0_K_eV": {"HISS": 0.08}, "absorbed_light_that_frees_the_carrier_eV": {"HSE06": 0.23, "DD-r²SCAN": 0.18, "HISS": 0.41}, "direct_multiphonon_cross_section_at_300_K_cm²": {"HSE06": 3.7e-17, "DD-r²SCAN": 3.5e-17, "HISS": 1.9e-18}, "its_range_among_the_hybrids_in_decades": 1.3, "in_HSE06": {"coupling_eV_per_u½Å": 0.0017, "coupling_taken_at": "Au_Ge(-2)", "Sommerfeld_factor_at_300_K": 0.17, "coefficient_at_300_K_cm³_per_s": 9.4e-10, "cross_section_cm²": {"150 K": 2.5e-17, "450 K": 3.9e-17}, "its_activation_energy_near_300_K_eV": 0.01}}, "hole_capture": {"reaction": "Au_Ge(-2) + h⁺ → Au_Ge(-1)", "centre": "attractive", "energy_released_eV": {"HSE06": 0.64, "DD-r²SCAN": 0.6, "HISS": 0.76, "r²SCAN": 0.5}, "barrier_rests_on_an_extended_curve_in": "r²SCAN", "barrier_on_the_curves_eV": {"HSE06": "not found, as too few points count", "DD-r²SCAN": "not found, as too few points count", "HISS": "not found, as too few points count", "r²SCAN": 0.73}, "Marcus's_barrier_eV": {"HSE06": 0.89, "DD-r²SCAN": 0.94, "HISS": 1.06, "r²SCAN": 0.82}, "emitted_light_eV": {"HSE06": 0.56, "DD-r²SCAN": 0.53, "HISS": 0.65, "r²SCAN": 0.44}, "its_width_at_0_K_eV": {"HSE06": 0.07, "DD-r²SCAN": 0.06, "HISS": 0.08, "r²SCAN": 0.05}, "absorbed_light_that_frees_the_carrier_eV": {"HSE06": 0.73, "DD-r²SCAN": 0.67, "HISS": 0.86}, "doubts_on_the_cross_section": "An attractive centre often captures much faster through its hydrogen-like states.", "direct_multiphonon_cross_section_at_300_K_cm²": {"r²SCAN": 2.9e-22}, "in_HSE06": {"coupling_eV_per_u½Å": 0.015, "coupling_taken_at": "Au_Ge(-1)", "Sommerfeld_factor_at_300_K": 5.9}}, "agreement_between_methods": {"the_level_lies": {"in the gap's upper half": "HSE06, DD-r²SCAN and HISS", "outside the gap": "r²SCAN"}, "the_electron's_capture_is": {"inverted": "HSE06, DD-r²SCAN and HISS", "not inverted": "r²SCAN"}, "the_hole's_capture_is": {"inverted": "HSE06, DD-r²SCAN, HISS and r²SCAN"}, "range_of_λ_among_the_hybrids_as_percent_of_its_mean": 33}, "atoms_in_HSE06": {"orbital_that_takes_the_carrier": "By Löwdin's projections at x = 0.5 and one k-point, which can make like atoms differ, it has 14% on Ge3 (mostly p), 10% on Au1 (mostly d), 9% on Ge4 (mostly p) and 9% on Ge2 (mostly p), and 15% on the half of the atoms that is furthest from the defect.", "bonds_and_near_distances_that_change_most_Å_from_-1_to_-2": ["Ge4–Ge5 2.467 → 2.448", "Ge1–Ge6 2.467 → 2.448", "Ge1–Ge9 2.466 → 2.448", "Ge8–Ge3 2.466 → 2.448", "Ge7–Ge2 2.466 → 2.448", "Ge10–Ge4 2.466 → 2.448"], "columns": "atom | place at x = 0, in Å from the defect's middle | move to x = 1, in Å | moments at x = 0 and 1, in μB", "nearest_atoms": ["Au1 | 0.00 0.00 0.00 | 0.00 0.00 0.00 | 0.00 0.19", "Ge1 | -1.48 1.48 -1.26 | 0.04 -0.04 -0.06 | 0.00 0.07", "Ge2 | -1.48 -1.48 1.26 | 0.04 0.04 0.06 | 0.00 0.07", "Ge3 | 1.48 -1.48 -1.26 | -0.04 0.04 -0.06 | 0.00 0.07", "Ge4 | 1.48 1.48 1.26 | -0.04 -0.04 0.06 | 0.00 0.07", "Ge5 | 2.81 0.04 2.76 | 0.01 0.01 0.03 | 0.00 0.02", "Ge6 | -2.81 0.04 -2.76 | -0.01 0.01 -0.03 | 0.00 0.02", "Ge7 | -0.04 -2.81 2.76 | -0.01 -0.01 0.03 | 0.00 0.02", "Ge8 | 0.04 -2.81 -2.76 | 0.01 -0.01 -0.03 | 0.00 0.02", "Ge9 | -0.04 2.81 -2.76 | -0.01 0.01 -0.03 | 0.00 0.02", "Ge10 | 0.04 2.81 2.76 | 0.01 0.01 0.03 | 0.00 0.02"]}, "curves_in_HSE06": {"columns": "x | Q in u½Å | the cell's energy in eV above its own minimum, of Au_Ge(-1) | of Au_Ge(-2). Brackets mark a point that the curve leaves out, as one charge's electrons are changing their state there or before it, and a dash one that wasn't obtained.", "points": ["-5.04 | -12.27 | 2.597 | –", "-3.73 | -9.08 | 1.403 | –", "-2.49 | -6.05 | 0.611 | (1.035)", "-1.25 | -3.05 | 0.150 | 0.457", "0.00 | 0.00 | 0.000 | 0.088", "0.25 | 0.61 | 0.006 | 0.049", "0.50 | 1.22 | 0.022 | 0.022", "0.75 | 1.83 | 0.049 | 0.005", "1.00 | 2.43 | 0.085 | 0.000", "2.27 | 5.53 | (0.347) | (0.105)", "5.77 | 14.05 | – | (1.208)", "7.59 | 18.46 | – | (2.604)"]}, "host_crystal": {"primitive_cell_Å": ["0.0000 2.8289 -2.8289", "-2.8285 -2.8288 0.0000", "0.0000 2.8289 2.8289"], "supercell_matrix": [[3, 6, 3], [3, 0, 3], [3, 0, -3]], "nearest_image_Å": 17, "means_over_directions_in_HSE06": {"optical_permittivity": 15.36, "static_permittivity": 15.4}, "masses_of_one_band_and_valley_in_HSE06": {"electron": {"density_of_states": 0.21, "harmonic_mean": 0.12}, "hole": {"density_of_states": 0.39, "harmonic_mean": 0.077}}}, "notes_on_the_results": {"notes_with_values_in_HSE06_unless_they_name_another_method": ["In the search for starts Au_Ge(-1) had another spin within 0.1 eV, so its spin is undecided.", "In r²SCAN the level lies outside the gap, so one of the two charges would give up its carrier to a band."]}, "run_times": ["HSE06 relaxation and search for lower electronic states in our DFT code, 3 runs (216 atoms): 35 to 45 s each on one H200.", "HSE06 in our DFT code: both charges' relaxations, the points of both curves, and the searches for lower electronic states (216 atoms): 382 s on one H200.", "HSE06 relaxation of the perfect supercell, and band edges in the primitive cell, in our DFT code (216 atoms): 15 s on one H100.", "HSE06 electron–phonon couplings with the band edges in our DFT code (216 atoms): 231 s on one H200.", "DD-r²SCAN in our DFT code: both charges' relaxations, the points of both curves, and the searches for lower electronic states (216 atoms): 587 s on one H200.", "DD-r²SCAN relaxation of the perfect supercell, and band edges in the primitive cell, in our DFT code (216 atoms): 24 s on one H200.", "HISS in our DFT code: both charges' relaxations, the points of both curves, and the searches for lower electronic states (216 atoms): 727 s on one H200.", "HISS relaxation of the perfect supercell, and band edges in the primitive cell, in our DFT code (216 atoms): 36 s on one H200.", "r²SCAN in our DFT code: both charges' relaxations, the points of both curves, and the searches for lower electronic states (216 atoms): 5,178 s on 32 vCPUs (Intel Xeon).", "r²SCAN relaxation of the perfect supercell, and band edges in the primitive cell, in our DFT code (216 atoms): 103 s on 32 vCPUs (AMD EPYC)."]}